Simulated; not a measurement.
{"formula": "Ag3PbCl8", "space_group": "Cm", "property": "magnetic ground state among collinear orders", "method": {"name": "r²SCAN+rVV10", "program": "dft", "known_error": "On oxides and halides that come out as metals without a U in our tests, it told rightly whether a magnet has a net moment or is an antiferromagnet in 25 of 44, and gave moments to 32 of 38 that have no magnetic order. Its competing phases and elements may have used any of our builds. Put on one zero, their energies agreed within 0.13 meV per atom in nine of ten, but about one magnetic run in fifty ended in another state."}, "notes": ["The moments are spins alone, and a site's is that within a sphere whose radius is about 0.4 of its atom's shortest bond.", "A label such as Ag1 counts that element's sites, in the structure's order.", "The values with spin–orbit coupling rest on a further run, with no atom moved and the spins started along c. All the others leave it out.", "Without a U, r²SCAN+rVV10 can turn an insulating oxide or halide with moments into a metal.", "r²SCAN+rVV10 can give a metal moments that are too large, or that the real one lacks, and can choose the wrong order."], "caution": "Some of these results are doubtful; see the notes after them.", "structure": {"cell": {"a": 12.316, "b": 7.65, "c": 6.797, "beta": 109.3}, "sites": [["Ag", "2a", 0, 0, 0], ["Ag", "4b", 0.2468, 0.2441, 0.5627], ["Pb", "2a", 0.5366, 0, 0.0058], ["Cl", "2a", 0.2708, 0, 0.3352], ["Cl", "2a", 0.2732, 0, 0.8262], ["Cl", "2a", 0.7308, 0, 0.7918], ["Cl", "2a", 0.7577, 0, 0.3304], ["Cl", "4b", 0.4956, 0.281, 0.2507], ["Cl", "4b", 0.4988, 0.2933, 0.7343]], "relaxed_in": "r²SCAN+rVV10", "starting_structure": "a calculated one from the Alexandria database"}, "values": {"magnetic_order": "ferromagnetic", "kind_of_order_is_decided_in_this_method": false, "net_moment_μB_per_formula_unit": 2.13, "magnetisation_T": 0.082, "site_moments_μB": {"Ag1": 0.2, "Ag2": 0.31, "Cl3": 0.19, "Cl1": 0.25, "Cl4": 0.2, "Cl2": 0.21, "Cl6": 0.07, "Cl5": 0.07}, "spin_polarisation_at_fermi_level_percent": -45, "with_spin_orbit": {"sizes_of_spin_moments_μB": {"Ag": {"from": 0.18, "to": 0.31}, "Cl": {"from": 0.06, "to": 0.25}}, "net_spin_moment_μB_per_formula_unit": 2.04}, "without_it_on_the_same_k_points": {"sizes_of_spin_moments_μB": {"Ag": {"from": 0.18, "to": 0.31}, "Cl": {"from": 0.06, "to": 0.25}}, "net_spin_moment_μB_per_formula_unit": 2.04}, "list_of_orders": [{"order": "parallel spins", "energy_meV_per_magnetic_atom": 0}, {"order": "spins opposed in none of the Ag–Ag pairs at 3.82 Å, half at 4.22 Å, half at 5.62 Å and all at 6.16 Å", "energy_meV_per_magnetic_atom": 1.2}, {"order": "spins opposed in none of the Ag–Ag pairs at 3.82 Å, all at 4.22 Å, all at 5.62 Å and none at 6.16 Å", "energy_meV_per_magnetic_atom": 1.7}, {"order": "spins opposed in none of the Ag–Ag pairs at 3.82 Å, none at 4.22 Å, all at 5.62 Å and all at 6.16 Å", "energy_meV_per_magnetic_atom": 6.6}, {"order": "spins opposed in all of the Ag–Ag pairs at 3.82 Å and all at 6.16 Å (0.3 μB on only 2/3 of the Ag)", "energy_meV_per_magnetic_atom": 17.4}]}, "ground_state": {"method": "r²SCAN+rVV10", "program": "dft", "energy_above_hull_meV_per_atom": 60}, "notes_on_the_results": {"notes": ["By their coarse meshes of k-points, the list's energies can be several meV off.", "The polarisation is averaged over about 0.1 eV, and is negative since it favours the minority spin.", "The crystal's relaxation began in space group C2/m with 12 atoms in the primitive cell, and didn't keep that symmetry.", "The magnetic order is undecided, since the lowest states are too close to rank with confidence. One of them has opposed spins and no net moment, and the values are for another.", "This is the lowest state found from 23 collinear starts. The list's distances and energies, per Ag, are from rougher runs with fewer k-points, on one structure from earlier in the search, far from the final one. With the two compared states relaxed and with the full k-points, the best other state lies 0.9 meV per Ag higher. The list leaves out further states, from +8.6 up.", "Parallel spins gain 7.5 meV per Ag by a distortion that changes the crystal's symmetry, to which an opposed order led, and the comparison allows for that.", "It isn't a half-metal: the minority spin has a gap of 0.17 eV, but the Fermi level lies 0.16 eV above it."]}}